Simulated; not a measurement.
{"formula": "Ti4InSbN2", "space_group": "P-6m2", "property": "optical response and colour of a metal", "method": {"name": "r²SCAN", "program": "dft", "known_error": "In our tests on 21 metals, its reflectance near 633 nm missed the measured one by 4 percentage points in the median, but by 19 to 28 in copper, TiN and AuAl₂, and in an earlier test by 38 in VN."}, "notes": ["The spectrum is that of independent particles, without local fields or spin–orbit coupling. The free electrons' damping isn't calculated, but taken as 0.1 eV. The transitions between bands are smeared by 0.1 eV, and their lifetimes, which would smooth peaks and dips, are left out.", "A reflectance is a flat surface's at normal incidence, and the colour is that of its mirror reflection in daylight. They and ε are means over polarisations. The film is free-standing and has that mean ε, and the sunlight is AM1.5G. The sphere is far smaller than the wavelength, and a value for a range is a mean over photon energy. The dip is the lowest clear local minimum from 390 to 750 nm, and its place is only rough.", "The lowest plasmon is taken as the first energy at which ε₁ rises through zero with an ε₂ under 2, or under 5 if that zero is sharp. The strongest peak of energy loss can lie far higher. Over 8 eV ε₁ often grazes zero, so the plasmon can be many eV wide, and another zero could have counted. Its energy hasn't been tested against measurement."], "structure": {"cell": {"a": 3.181, "c": 13.25}, "sites": [["Ti", "2g", 0, 0, 0.3361], ["Ti", "2h", "1/3", "2/3", 0.1795], ["In", "1a", 0, 0, 0], ["Sb", "1d", "1/3", "2/3", 0.5], ["N", "2i", "2/3", "1/3", 0.2563]], "relaxed_in": "r²SCAN", "starting_structure": "a calculated one from the Open Quantum Materials Database"}, "values": {"unscreened_plasma_energy_of_free_electrons_eV": 3.68, "least_unscreened_plasma_energy_over_polarisations_eV": 2.28, "polarisation_of_plasmon_and_onset": "across c", "lowest_plasmon_eV": 14.96, "interband_onset_eV": null, "reflectance_percent": {"450 nm": 51, "550 nm": 52, "633 nm": 55, "650 nm": 56}, "permittivity_at_633_nm": {"ε1": -1.4, "ε2": 19}, "dip_in_reflectance": {"wavelength_nm": 560, "reflectance_percent": 51}, "interband_ε2": {"0.5 eV": 51, "0.75 eV": 38, "1 eV": 38, "1.25 eV": 32, "1.5 eV": 25, "2 eV": 19, "3 eV": 11, "5 eV": 11}, "plasmonic_quality_−ε1/ε2_at_633_nm": 0.07, "colour_CIELAB": {"L*": 78, "a*": -1, "b*": 2, "C*": 2}, "sunlight_absorbed_by_an_opaque_piece_percent": 42, "daylight_through_a_10_nm_film_percent": 23, "width_of_hyperbolic_range_eV": 0.0, "absorption_of_a_small_sphere_in_water_um2_per_um3": {"400 to 700 nm": 17, "700 to 1350 nm": 4.8}, "mean_interband_ε2_from_800_to_2500_nm": 35}, "ground_state": {"method": "r²SCAN", "program": "dft", "energy_above_hull_meV_per_atom": 85, "magnetic_order": "none"}, "notes_on_the_results": {"notes": ["The free electrons' plasma energy is 3.68 eV (4.2 across c and 2.3 along c). The plasmon is given for light polarised across c, where the crystal conducts best. That polarisation's ε₁ first rises through zero at 2.12 eV, but with an ε₂ of 16 that is too damped to count as a plasmon. The lowest zero that is sharp, or has little loss, is the plasmon at 14.96 eV.", "Up to 8 eV, the mean ε₂ of the transitions between bands has a local peak of 8.0 at 6.4 eV. For light polarised across c, the ε₂ of the transitions between bands is already over 1 at 0.3 eV, the lowest energy that is looked at, so no onset is given. A clear window, in which it stays under 1 just above the plasmon, is looked for only where the plasmon lies under 5 eV.", "At 633 nm, by axis, ε is −2.2 + 17i across c and 0.31 + 24i along c. Depending on the polarisation, it reflects 54% across c and 56% along c, a contrast of 3 points by the unrounded values.", "The absorption of a small sphere of it in water has no strong, clear peak between 0.5 and 5 eV, but rises to 47 μm² per μm³ by 5 eV. The sphere's plasmon needs ε₁ near −3.5 and a small ε₂.", "From 1.34 eV to 2.12 eV, ε₁ is negative for one polarisation and positive for another, and that is the widest of several such stretches. But to count as hyperbolic it has to be larger in size than ε₂ in both, and no such range is 0.05 eV wide. Within that stretch it comes nearest at 1.74 eV, where ε is −6.2 + 22i across c and 8.1 + 28i along c."]}, "run_times": {"this_property": ["r²SCAN single point with independent-particle optics (8 atoms, 784 k-points, 102 bands, k·p interpolation between the k-points): 2.1 min on 4 vCPUs (Intel Xeon)."]}}